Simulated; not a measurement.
{"formula": "Cs3PaNp2Se6", "space_group": "C2/m", "property": "altermagnetism and spin splitting", "method": {"name": "r²SCAN+rVV10", "program": "dft", "known_error": "Its classing of a given order agreed with a second analysis for all 137 antiferromagnets in our tests, so it is as sure as the calculated order and structure."}, "notes": ["These values belong to the calculated collinear order, which may well not be the real one, and another order would have others.", "The values leave out spin–orbit coupling.", "The remaining notes are on the crystal's structure and ground state.", "Few compounds of Pa have been made, so a missing competing phase is likelier than usual.", "A partly filled 5f shell has several states in r²SCAN, and a calculation can end in one that is up to 0.1 eV per atom above the lowest, with another gap and another ranking of the magnetic orders.", "The moments on protactinium and neptunium are the spins alone, without the orbital moment, which opposes the spin and is usually as large or larger. The real moments on protactinium and neptunium, and their order, may be quite different, or they may vanish.", "r²SCAN puts the filled 5f levels of protactinium and neptunium too high and the empty ones too low, which can close a gap.", "r²SCAN+rVV10 can give a metal moments that are too large, or that the real one lacks, and can choose the wrong order."], "values": {"is_altermagnet": false, "largest_spin_moment_within_a_sphere_μB": 3.81}, "structure": {"cell": {"a": 7.444, "b": 12.879, "c": 8.719, "beta": 106.41}, "sites": [["Cs", "2a", 0, 0, 0], ["Cs", "4g", 0, 0.3317, 0], ["Pa", "2d", 0, 0.5, 0.5], ["Np", "4h", 0, 0.1678, 0.5], ["Se", "4i", 0.2368, 0, 0.6917], ["Se", "8j", 0.2288, 0.3364, 0.6916]], "relaxed_in": "r²SCAN+rVV10", "starting_structure": "a calculated one from the Alexandria database"}, "ground_state": {"method": "r²SCAN+rVV10", "program": "dft", "energy_above_hull_meV_per_atom": 5, "magnetic_order": "antiferromagnetic"}, "notes_on_the_results": {"notes": ["In the calculated order, spins are parallel out to 8.61 Å, and opposed in all of the Np–Np pairs at 8.72 Å and in all of the Pa–Pa pairs at 8.72 Å. The real crystal's pattern can be another.", "It isn't an altermagnet, since a translation takes one spin's atoms to the other's, which makes the two spins' bands the same at every k-point. None of the orders that were searched is one."]}}